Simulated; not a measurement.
{"formula": "Sr3TiRuO7", "space_group": "I4mm", "property": "magnetocrystalline anisotropy and orbital moments", "method": {"name": "r²SCAN with spin–orbit coupling, by second variation with a local stand-in for r²SCAN's exchange–correlation kernel in the spins' response", "program": "dft", "known_error": "On 20 ferromagnetic metals in our tests, given their measured structures and orders, it had the measured easy direction for 15 and the anisotropy constant within a factor of two for 10, but another order can reverse its sign."}, "notes": ["These values belong to the calculated collinear order, which may well not be the real one, and another order would have others.", "The finest k-mesh has 2,304 points, with 94 empty bands and a smearing of 0.1 eV.", "An element's sites are numbered as they come in the structure.", "The remaining notes are on the crystal's structure and ground state.", "Without a U, r²SCAN can turn an insulating oxide or halide with moments into a metal.", "r²SCAN can give a metal moments that are too large, or that the real one lacks, and can choose the wrong order."], "caution": "The crystal's structure or ground state is in some doubt; see the notes after the results.", "structure": {"cell": {"a": 3.906, "c": 20.438}, "sites": [["Sr", "2a", 0, 0, 0], ["Sr", "2a", 0, 0, 0.1831], ["Sr", "2a", 0, 0, 0.3695], ["Ti", "2a", 0, 0, 0.5864], ["Ru", "2a", 0, 0, 0.7816], ["O", "2a", 0, 0, 0.491], ["O", "2a", 0, 0, 0.6829], ["O", "2a", 0, 0, 0.8806], ["O", "4b", 0, 0.5, 0.0878], ["O", "4b", 0, 0.5, 0.2806]], "relaxed_in": "r²SCAN", "starting_structure": "a calculated one from the Materials Project"}, "values": {"anisotropy_constant_MJ_per_m3": null}, "ground_state": {"method": "r²SCAN", "program": "dft", "energy_above_hull_meV_per_atom": 6, "magnetic_order": "ferromagnetic", "kind_of_order_is_decided_in_this_method": false}, "notes_on_the_results": {"notes": ["None of the figures below is given as a value, since it is an oxide or a halide that comes out as a metal, which is often false and then spoils the anisotropy.", "Spin–orbit coupling is added to the collinear state by second variation. In r²SCAN the spin moments within atomic spheres are Ru 1.10, O2 0.05, O3 0.04, O5 0.20 μB. The net spin moment gives μ₀M = 0.15 T.", "The easy axis comes out as c. Spins at right angles to it, along a, cost 1.23 meV per magnetic atom more, so K = 1.27 MJ/m³, to within about 0.06 from the k-points and their smearing.", "Orbital moments within atomic spheres, in second variation, with the spins along c and then along a, and positive where parallel to the atom's spin: Ru 0.028 and 0.023; O2 0.003 and 0.002; O3 0.004 and 0.003; O5 0.007 and 0.004 μB.", "The remaining notes are on the crystal's structure and ground state.", "The magnetic order is undecided, since the lowest states are too close to rank with confidence.", "The Ru ions lie on a symmetry axis and, by a rough count from the net moment, may have their d level partly filled, and no run started from a Jahn–Teller distortion that alternates from ion to ion. So r²SCAN could have missed a gap that needs such a distortion, or an order of the orbitals or charges.", "The ground state leaves out spin–orbit coupling, which is strong on Ru, and can change or remove the moments, and with them the order and any gap."]}, "run_times": {"this_property": ["r²SCAN single point with force-theorem magnetic anisotropy, 2 runs (12 atoms, 288 k-points, spin-polarised): 53 s and 1.9 min (2,304-point k-mesh for the non-self-consistent bands) on 16 vCPUs (AMD EPYC).", "pymatgen, Ewald sums of magnetic dipoles: 2 s on 4 vCPUs (AMD EPYC).", "Together these used 44 vCPU-minutes."]}}